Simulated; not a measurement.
{"formula": "Ba3WO6", "space_group": "P-1", "property": "dielectric response", "method": {"name": "r²SCAN perturbation theory, at 0 K", "program": "dft", "known_error": "In our tests against measurements, in r²SCAN, electronic permittivities under 5, in transition metals' compounds, were typically 10% off (4 crystals), and static ones from 20 to 40 were 16% off (20, mostly measured at room temperature)."}, "notes": ["The indices and the reflectance, at normal incidence, hold well below the gap and above the vibrations, and the polarisability is by Clausius and Mossotti's relation. A single permittivity is a mean over directions, and the single index and the reflectance follow from the mean electronic permittivity. The principal indices are listed lowest first, and the birefringence is their spread.", "Tensors have x along a and y in the plane of a and b, and a Born tensor is that of the atom at its site's listed position, with a row for each direction of the field. An element's sites are numbered in the structure's order.", "The listed frequencies are harmonic, at Γ and transverse, with each degenerate set given once. Stability away from Γ wasn't calculated.", "The values leave out spin–orbit coupling.", "The remaining notes are on the crystal's structure and ground state.", "In a wide-gap oxide of Ti, V, Nb, Ta, Mo or W, the gap in r²SCAN is typically 0 to 15% below the measured edge of absorption, by our tests."], "caution": "Some of these results are doubtful; see the notes after them.", "structure": {"cell": {"a": 6.063, "b": 6.541, "c": 8.785, "alpha": 86.46, "beta": 90.06, "gamma": 89.73}, "sites": [["Ba", "2i", 0.2462, 0.2945, 0.2423], ["Ba", "2i", 0.2461, 0.7775, 0.4989], ["Ba", "2i", 0.2488, 0.8219, 0.0348], ["W", "2i", 0.2542, 0.2224, 0.7358], ["O", "2i", 0.0043, 0.0321, 0.729], ["O", "2i", 0.0692, 0.4481, 0.686], ["O", "2i", 0.1975, 0.2331, 0.9531], ["O", "2i", 0.3076, 0.1777, 0.5255], ["O", "2i", 0.4428, 0.9771, 0.7911], ["O", "2i", 0.4831, 0.6198, 0.257]], "relaxed_in": "r²SCAN", "starting_structure": "a calculated one from the Alexandria database"}, "values": {"static_permittivity": 22.6, "electronic_permittivity": 4.06, "ionic_permittivity": 18.5, "refractive_index": 2.02, "principal_refractive_indices": [1.976, 2.033, 2.037], "birefringence": 0.061, "reflectance_below_the_gap": 0.113, "electronic_polarisability_Å3_per_formula_unit": 21.0, "static_permittivity_tensor": [[28.3, -0.4, 1.4], [-0.4, 16.2, -0.2], [1.4, -0.2, 23.3]], "electronic_permittivity_tensor": [[4.15, -0.01, 0], [-0.01, 3.93, -0.07], [0, -0.07, 4.12]], "born_charges_e": [{"site": "Ba1", "mean": 3.23, "tensor": [[2.91, 0.15, -0.17], [-0.12, 3.6, 0.31], [0.14, 0.09, 3.19]]}, {"site": "Ba2", "mean": 2.71, "tensor": [[2.82, 0.01, 0.04], [0.14, 2.7, 0], [-0.01, 0.23, 2.61]]}, {"site": "Ba3", "mean": 2.66, "tensor": [[2.99, 0.02, -0.01], [0.06, 2.07, -0.41], [-0.09, -0.5, 2.91]]}, {"site": "W", "mean": 7.21, "tensor": [[7.67, -0.05, -0.09], [-0.19, 6.58, -0.27], [0.07, -0.24, 7.39]]}, {"site": "O1", "mean": -2.65, "tensor": [[-3.41, -1.29, 0.01], [-1.1, -2.55, 0.02], [-0.09, -0.06, -1.98]]}, {"site": "O2", "mean": -2.59, "tensor": [[-2.72, 1.35, -0.24], [1.39, -3.48, 0.53], [-0.32, 0.58, -1.58]]}, {"site": "O3", "mean": -2.63, "tensor": [[-1.95, 0.02, 0.39], [0.01, -1.59, -0.21], [0.35, -0.24, -4.36]]}, {"site": "O4", "mean": -2.65, "tensor": [[-1.92, -0.01, 0.43], [0, -1.75, -0.38], [0.33, -0.44, -4.3]]}, {"site": "O5", "mean": -2.66, "tensor": [[-2.83, 1.13, -0.22], [1.06, -2.92, 0.37], [-0.25, 0.5, -2.23]]}, {"site": "O6", "mean": -2.62, "tensor": [[-3.56, -1.34, -0.15], [-1.27, -2.66, 0.03], [-0.13, 0.09, -1.64]]}], "infrared_active_frequencies_cm-1": [63, 80, 92, 101, 104, 113, 117, 121, 131, 144, 168, 181, 209, 232, 263, 272, 295, 309, 393, 406, 439, 483, 509, 525, 590, 650, 791], "permittivity_that_each_adds": [0.15, 0.16, 0.09, 1.25, 0.48, 0.14, 3.59, 3.37, 0.49, 1.57, 0.18, 0.42, 0.05, 0.02, 0.04, 1.91, 1.66, 1.32, 0.0, 0.06, 0.03, 0.3, 0.52, 0.47, 0.2, 0.03, 0.01], "other_optical_frequencies_cm-1": [53, 66, 71, 79, 82, 89, 95, 99, 112, 115, 125, 137, 143, 149, 189, 210, 238, 255, 307, 329, 386, 403, 411, 431, 474, 498, 539, 574, 603, 796], "highest_polar_longitudinal_frequency_cm-1": 797}, "ground_state": {"method": "r²SCAN", "program": "dft", "energy_above_hull_meV_per_atom": 37, "magnetic_order": "none"}, "notes_on_the_results": {"notes": ["The k-mesh may be coarse for the vibrations. It wasn't refined further, since a small error in their forces would change the static permittivity by under 4%.", "Of the 18.5 that the ions add to the mean permittivity, 3.59 comes from the vibration at 117 cm⁻¹ (kinetic energy 40% Ba, 36% O and 24% W), 3.37 from that at 121 cm⁻¹ (38% Ba, 38% O and 24% W) and 1.91 from that at 272 cm⁻¹ (56% O and 41% W). The lowest vibration that adds 0.1 or more is at 63 cm⁻¹ (76% Ba and 23% O), and adds 0.15. The polar vibrations' mean frequency, weighted by what each adds and taken over inverse squares, is 141 cm⁻¹.", "The lowest optical vibration's kinetic energy is 67% Ba, 21% W and 12% O, and the highest one's 100% O.", "The structure's symmetry forbids piezoelectricity.", "The remaining notes are on the crystal's structure and ground state.", "The crystal lies 37 meV per atom above another structure of this formula, one built by analogy with a form of Sr₃WO₆, in space group P1."]}, "run_times": {"this_property": ["r²SCAN DFPT Γ-point phonons, permittivity and Born charges with their ground state (20 atoms, 32 k-points, further k-points of its own for the field's response): 74 s on 16 vCPUs (Intel Xeon)."]}}